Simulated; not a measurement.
{"formula": "Ge7Si25", "space_group": "P1", "property": "vacancy", "of": {"defect": "Si vacancy", "site": ["Si", "1a", 0.4953, 0.4953, 0.2525], "ends_as": "Ge on Si's site beside a vacancy of Ge", "charge": 0}, "method": {"name": "r²SCAN supercell, relaxed in a fixed cell", "program": "dft", "known_error": "In 25 pure metals the vacancy's energy was 0.3 eV from the measured one on average and up to 1.1 eV off, and five vacancies other than O's in compounds with a gap were 0.2 to 1.1 eV too low; no alloy or metallic compound was checked, and of magnetic compounds only two oxides, whose O vacancies were 0.3 and 0.9 eV too high."}, "notes": ["It is in a supercell of 96 atoms that repeats every 11.0 Å.", "Only the neutral defect was calculated, though in a crystal with a gap a charged one may cost less.", "An element's sites are numbered in the order in which the structure lists them."], "caution": "Some of these results are doubtful; see the notes after them.", "structure": {"cell": {"a": 6.721, "b": 6.722, "c": 15.523, "alpha": 90, "beta": 90, "gamma": 70.53}, "sites": [["Ge", "1a", 0, 0, 0], ["Ge", "1a", 0.0003, 0.5004, 0.1248], ["Ge", "1a", 0.3725, 0.873, 0.7513], ["Ge", "1a", 0.3789, 0.8723, 0.2521], ["Ge", "1a", 0.8712, 0.3775, 0.2544], ["Ge", "1a", 0.8729, 0.3722, 0.751], ["Ge", "1a", 0.9951, 0.9949, 0.2534], ["Si", "1a", -0.0001, 0.4999, 0.3804], ["Si", "1a", -0.0005, 0.4994, 0.625], ["Si", "1a", -0.0003, 0.4998, 0.8767], ["Si", "1a", 0.3733, 0.3736, 0.3782], ["Si", "1a", 0.373, 0.3732, 0.6259], ["Si", "1a", 0.3732, 0.3735, 0.8771], ["Si", "1a", 0.3729, 0.8734, 0.5022], ["Si", "1a", 0.3786, 0.8727, 0.0012], ["Si", "1a", 0.3792, 0.3729, 0.1258], ["Si", "1a", 0.4953, 0.4953, 0.2525], ["Si", "1a", 0.4949, 0.4948, 0.7514], ["Si", "1a", 0.5003, 0.0002, 0.1249], ["Si", "1a", 0.4998, -0.0002, 0.3795], ["Si", "1a", 0.4995, -0.0004, 0.625], ["Si", "1a", 0.4999, -0.0003, 0.8775], ["Si", "1a", 0.5, 0.4998, 0.0009], ["Si", "1a", 0.4995, 0.4995, 0.5021], ["Si", "1a", 0.8705, 0.8768, 0.1257], ["Si", "1a", 0.8716, 0.3773, 0.9991], ["Si", "1a", 0.8722, 0.8719, 0.3808], ["Si", "1a", 0.8722, 0.8718, 0.8747], ["Si", "1a", 0.8733, 0.3726, 0.5026], ["Si", "1a", 0.8728, 0.8726, 0.6259], ["Si", "1a", 0.9948, 0.9947, 0.7506], ["Si", "1a", 0.9995, 0.9994, 0.503]], "relaxed_in": "r²SCAN", "starting_structure": "a calculated one from the Open Quantum Materials Database"}, "values": {"formation_energy_with_its_atom_put_in_its_element_eV": 3.32, "the_same_with_no_atom_moved_eV": 4.03, "element_as": "Si (space group Fd-3m)", "change_of_net_moment_muB": 0.0}, "ground_state": {"method": "r²SCAN", "program": "dft", "energy_above_hull_meV_per_atom": 6, "magnetic_order": "none"}, "notes_on_the_results": {"notes": ["Of the sites that DFT relaxed, the cheapest is Si10.", "Relaxing moves the nearest atoms: 2 Si by 0.03 Å outwards; 2 Ge by 0.18 to 1.93 Å inwards. One Ge atom moves into the empty site and leaves its own, so the defect is an antisite beside a vacancy of Ge. The distances that shorten by 0.4 Å or more, to under 3.6 Å, are 2 Ge–Si from 3.87 to 2.42 Å, 1 Ge–Ge from 3.83 to 2.57 Å and 1 Ge–Si from 3.97 to 3.39 Å.", "The crystal's gap in r²SCAN is 0.71 eV, and the vacancy leaves 2.0 empty states in it, about 0.4 eV above the valence band. Further empty levels lie down to about 0.2 eV under the conduction band.", "A learned potential (PET-OMat) gave DFT its first guesses, and found no other low minimum by pushing the atoms around this vacancy. Also relaxed: Si1 from its first guess, at the same energy (its largest move is Ge's 2.15 Å and its shortest new contact is Ge–Si at 2.40 Å); Si18, at the same energy (its largest move is Ge's 0.45 Å and its shortest new contact is Ge–Si at 3.06 Å); Si20 from a pushed guess, 0.09 eV higher (its largest move is Ge's 2.14 Å and its shortest new contact is Ge–Si at 2.40 Å); Si10 from the undistorted crystal, 0.15 eV higher; Si19, 0.24 eV higher; Si24, 0.26 eV higher; Si3 from its first guess, whose vacancy moves to a neighbouring Si19 site, 0.29 eV higher; Si11, 0.40 eV higher; Si20 from its first guess, 0.42 eV higher; Si12 from the undistorted crystal, 0.43 eV higher; Si1 from a pushed guess, 0.43 eV higher; Si21 from the undistorted crystal, 0.43 eV higher; and 18 more.", "The crystal lies above a mixture that has elemental Si, so Si's chemical potential in it may be above the element's, which would raise the energy by as much.", "The remaining notes are on the crystal's structure and ground state.", "At its size, the gap in r²SCAN is typically 20 to 40% too narrow, by our tests, and can be under half the real one."]}, "run_times": {"this_property": ["The learned potential PET-OMat, relaxations of a supercell with a vacancy (95 atoms, 25 defect positions): 5.9 min on 16 vCPUs (AMD EPYC).", "r²SCAN relaxation in a fixed cell, 55 runs (8 k-points): from 45 s (95 atoms, 7 steps) to 3.8 min (95 atoms, spin-polarised, 5 steps) on 16 vCPUs, summing to 1.8 h.", "r²SCAN single point, 137 runs: from 18 s (32 atoms, 24 k-points) to 5.7 min (95 atoms, 8 k-points, spin-polarised) on 16 vCPUs, summing to 4.3 h.", "Together these used 99 vCPU-hours.", "Its runs, timed or not, include those on the perfect crystal, but not any shared ones behind its element's energy."]}}